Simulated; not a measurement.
{"conductor": "Pt2Al3 (space group P-3m1)", "space_group": "P-3m1 (164)", "shape": "a free-standing wire along [0001]", "atoms_in_the_bare_cut's_repeat": "Al10Pt7", "nominal_diameter_nm_at_r²SCAN's_lattice": 0.81, "series": ["The wires of Pt2Al3 (space group P-3m1) along [0001]", "Conductors' bare wires of about 0.8 nm in diameter"], "about": "The ballistic conductance counts the channels that are open along the current, with the atoms at rest. It's the most that this perfect periodic structure could pass, with ideal contacts, and isn't a resistivity: a real line conducts far less once it's longer than a mean free path, and roughness can scatter its surface's states most.", "method": "Plane-wave PAW DFT in VASP, in r²SCAN, PBEsol, RPBE and PBEsol+SOC, at 450 eV, with the datasets Al and Pt, about 11 Å of vacuum and no dipole correction. The structure is r²SCAN's, and in PBEsol and RPBE it's scaled evenly to that method's own bulk volume, without being relaxed again. PBEsol+SOC adds spin–orbit coupling to PBEsol's converged potential, without further self-consistency. The self-consistent run, which gives the work function, has a Gaussian smearing of 0.06 eV, and k-points that span 60 Å or more. In its fixed potential we took the bands and their slopes at 33 k-points in r²SCAN, on a mesh that is 3 times as fine near the Fermi level. Our own script then continued each level linearly across its cell of that mesh, found the chemical potential at 300 K, and averaged the number of open channels over the electrons' energies. The bulk's values are calculated likewise, along the same direction. The nominal diameter and cross-section are those of a cylinder that holds the conductor's atoms at the bulk's mean volume for an atom. The excess energy is at 0 K, over as much of the bulk crystal as its atoms make, with the rest as Pt metal. That is a lower bound, as the conductor may form a richer compound before it can stand beside that element. 1 fΩ m² is 10⁻¹⁵ Ω m², and one quantum is 77.5 µS.", "structure_found_by": "Of the round cuts of about this diameter through the crystal, we took the one that breaks the fewest bonds for its girth and keeps near the formula, by a count of bonds and not by DFT. It keeps r²SCAN's bulk lattice along its axis, in the shortest repeat. PBEsol relaxed all its atoms, both as cut and from a shaken start with no symmetry. The shaken one ended no lower, to within 6 meV, so r²SCAN then relaxed the other. Longer repeats and other packings weren't searched, so it needn't be the lowest form, and a real wire might reconstruct or break up. r²SCAN's relaxation has 0.1 eV of smearing, and k-points that span 80 Å or more. With those it also tried a start with parallel moments and one with mixed signs. No moment of 0.1 μB stayed that lowers the cell by 3 meV, so the final runs start with no spin. r²SCAN was also searched again with its final run's settings, from parallel and mixed moments, and the lowest settled state is taken if it's over 3 meV lower, in that method alone and with no further relaxation.", "tests": "Our sums gave free electrons' exact conductance within 1% in one, two and three dimensions, but they can miscount at a node or a small gap, usually upwards, unless the mesh there is very fine. Several metals' bulk conductances are within about 1% of those that a second code, our DFT code, gave by another method, and CoSi's and CuAl2's within 3%. A finer mesh moved most tested bulks' by at most about 1%. In six wires, of Cu, Ru, Mo, NiAl, CoSi and NbAs, a cutoff of 600 eV, 5 Å more vacuum or denser k-points in the self-consistent run moved r²SCAN's conductance by at most 1.3%, its excess energy by 0.2% and its work function by 0.09 eV (2%). Two other settings matter more. ", "lab_check": "The conductance hasn't been checked against measurements. The work functions missed our check, on 24 clean faces of ten elements, in films of 1.5 nm or more, against Derry, Kern and Worth's recommended values (as arXiv:1902.07811 quotes them). On average r²SCAN's were 0.28 eV (5.9%) off, PBEsol's 0.20 eV (4.2%) and RPBE's 0.41 eV (8.7%), mostly too low, where our mark was 5%. Their changes between faces were 38 to 43% off, against a mark of 35%, though about 89% had the right sign.", "results": {"r²SCAN": {"ballistic_conductance_along": {"[0001]": {"in_quanta_of_2e2_over_h": 4.25, "per_area_of_the_cross_section_per_fOhm_m2": 0.632, "the_bulk's_per_fOhm_m2": 0.32, "over_the_bulk's": 1.97, "quanta_with_the_chemical_potential_shifted_by_eV": {"-0.2": 3.95, "-0.1": 3.09, "+0.1": 5.96, "+0.2": 6.33}, "conductivity_over_the_bulk's_if_all_states_had_one_lifetime": 1.31}}, "density_of_states_at_the_chemical_potential_per_eV_and_atom_of_the_conductor": 0.386, "the_bulk's_density_of_states": 0.167, "work_function_eV": 4.54, "excess_energy_eV_per_atom": 0.824, "excess_energy_per_nominal_surface_J_m2": 1.69}, "PBEsol": {"lengths_scaled_by": 0.9989, "ballistic_conductance_along": {"[0001]": {"in_quanta_of_2e2_over_h": 4.82, "per_area_of_the_cross_section_per_fOhm_m2": 0.717, "the_bulk's_per_fOhm_m2": 0.33, "over_the_bulk's": 2.17, "quanta_with_the_chemical_potential_shifted_by_eV": {"-0.2": 4.07, "-0.1": 2.88, "+0.1": 6.42, "+0.2": 6.15}, "conductivity_over_the_bulk's_if_all_states_had_one_lifetime": 1.36}}, "density_of_states_at_the_chemical_potential_per_eV_and_atom_of_the_conductor": 0.497, "the_bulk's_density_of_states": 0.176, "work_function_eV": 4.53, "excess_energy_eV_per_atom": 0.843, "excess_energy_per_nominal_surface_J_m2": 1.73}, "RPBE": {"lengths_scaled_by": 1.0132, "ballistic_conductance_along": {"[0001]": {"in_quanta_of_2e2_over_h": 4.95, "per_area_of_the_cross_section_per_fOhm_m2": 0.716, "the_bulk's_per_fOhm_m2": 0.323, "over_the_bulk's": 2.22, "quanta_with_the_chemical_potential_shifted_by_eV": {"-0.2": 3.66, "-0.1": 2.86, "+0.1": 6.25, "+0.2": 5.99}, "conductivity_over_the_bulk's_if_all_states_had_one_lifetime": 1.4}}, "density_of_states_at_the_chemical_potential_per_eV_and_atom_of_the_conductor": 0.518, "the_bulk's_density_of_states": 0.181, "work_function_eV": 4.37, "excess_energy_eV_per_atom": 0.666, "excess_energy_per_nominal_surface_J_m2": 1.33}, "PBEsol+SOC": {"lengths_scaled_by": 0.9989, "ballistic_conductance_along": {"[0001]": {"in_quanta_of_2e2_over_h": 3.38, "per_area_of_the_cross_section_per_fOhm_m2": 0.504, "the_bulk's_per_fOhm_m2": 0.304, "over_the_bulk's": 1.65, "quanta_with_the_chemical_potential_shifted_by_eV": {"-0.2": 3.2, "-0.1": 3.06, "+0.1": 3.97, "+0.2": 4.15}, "conductivity_over_the_bulk's_if_all_states_had_one_lifetime": 0.817}}, "density_of_states_at_the_chemical_potential_per_eV_and_atom_of_the_conductor": 0.494, "the_bulk's_density_of_states": 0.178}}, "agreement_on_the_conductance_per_area": {"[0001]": {"range_across_methods_as_percent_of_their_mean": 33, "it_is": "above the bulk's in every method"}}, "inside_the_wire": {"about": "In r²SCAN. The shares of the conductance along [0001] weigh each state by its projections on the atoms' spheres, which favour d orbitals.", "a_bond_joins_atoms_of_the_ideal_cut_within_A": 3.09, "percent_of_the_bulk's_bonds_lost": 31, "mean_change_in_a_bond's_length_percent": -1.7, "widest_distance_across_between_nuclei_A": 7.0, "percent_of_atoms_that_lost_a_bond": 82, "percent_of_the_conductance_on_those": 89}, "structure_in_r²SCAN": {"repeat_A": [[5.1892, 0.0, 0.0]], "currents'_directions": {"[0001]": [1.0, 0.0, 0.0]}, "atoms_A": [["Al", 0.016, 4.675, 7.102], ["Al", 1.765, 4.675, 9.446], ["Pt", 4.195, 4.675, 9.476], ["Al", 3.324, 2.612, 8.255], ["Pt", 0.83, 2.633, 8.305], ["Al", 3.324, 6.738, 8.255], ["Pt", 0.83, 6.717, 8.305], ["Al", 1.758, 2.631, 5.924], ["Pt", 4.263, 2.673, 5.974], ["Al", 1.758, 6.719, 5.924], ["Pt", 4.263, 6.677, 5.975], ["Al", 0.292, 2.625, 10.691], ["Al", 3.383, 4.675, 4.863], ["Pt", 0.918, 4.675, 4.803], ["Al", 0.292, 6.725, 10.691], ["Al", 3.312, 4.675, 11.848], ["Pt", 0.833, 4.675, 11.817]]}, "run_times": ["r²SCAN relaxation of a bulk crystal, in VASP, 4 runs (1 to 5 atoms): 14 to 203 s each on 16 vCPUs (AMD EPYC, Intel Xeon).", "r²SCAN bands of a bulk crystal, in VASP (5 atoms): 246 s on 32 vCPUs (AMD EPYC).", "PBEsol relaxation of a bulk crystal, in VASP, 4 runs (1 to 5 atoms): 8 to 69 s each on 16 vCPUs (AMD EPYC).", "PBEsol bands of a bulk crystal, in VASP (5 atoms): 150 s on 32 vCPUs (Intel Xeon).", "RPBE relaxation of a bulk crystal, in VASP, 4 runs (1 to 5 atoms): 6 to 86 s each on 16 vCPUs (AMD EPYC).", "RPBE bands of a bulk crystal, in VASP (5 atoms): 104 s on 32 vCPUs (AMD EPYC).", "PBEsol bands with spin–orbit coupling of a bulk crystal, in VASP (5 atoms): 819 s on 32 vCPUs (AMD EPYC).", "PBEsol relaxation of a wire, in VASP, 2 runs (17 atoms): 154 to 165 s each on 32 vCPUs (AMD EPYC).", "r²SCAN relaxation of a wire, in VASP (17 atoms): 332 s on 32 vCPUs (AMD EPYC).", "r²SCAN single point of a wire, in VASP, 4 runs (17 atoms): 400 to 1,077 s each on 32 vCPUs (AMD EPYC, Intel Xeon).", "r²SCAN bands of a wire, in VASP (17 atoms): 656 s on 32 vCPUs (AMD EPYC).", "r²SCAN single point of a bulk crystal, in VASP, 2 runs (1 to 5 atoms): 14 to 96 s each on 16 vCPUs (AMD EPYC, Intel Xeon).", "PBEsol bands of a wire, in VASP (17 atoms): 377 s on 32 vCPUs (AMD EPYC).", "PBEsol single point of a bulk crystal, in VASP, 2 runs (1 to 5 atoms): 10 to 123 s each on 16 vCPUs (AMD EPYC).", "RPBE bands of a wire, in VASP (17 atoms): 302 s on 32 vCPUs (AMD EPYC).", "RPBE single point of a bulk crystal, in VASP, 2 runs (1 to 5 atoms): 28 to 59 s each on 16 vCPUs (AMD EPYC).", "PBEsol bands with spin–orbit coupling of a wire, in VASP (17 atoms): 1,104 s on 32 vCPUs (AMD EPYC)."]}